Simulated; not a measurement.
{"formula": "Ba6Pt2AuN", "space_group": "R3", "property": "Bader charges", "method": {"name": "r²SCAN, with Bader's analysis of the density", "program": "our DFT code", "known_error": "In our tests on over 100 crystals, our DFT code's and VASP's mean charges of an element differed by 0.01 e in the median, and by about 0.3 e at most, in perchlorates, where our DFT code's match a calculation with all the electrons."}, "notes": ["Sites are numbered by element in the order of the structure's list, and are given only where an element's atoms differ by 0.05 e or more.", "A Bader charge is not an oxidation state: in a salt it's usually smaller, and in an alloy it also counts how the atoms share the space.", "Our own script averages the atoms' charges, and gives any maximum of the density on a bond between two like atoms of a non-metal or metalloid to those atoms.", "Electrons between the atoms, as in an electride, count as an atom's unless the density has a maximum there.", "The values leave out spin–orbit coupling."], "structure": {"cell": {"a": 7.644, "c": 21.786}, "sites": [["Ba", "9b", 0.0068, 0.3065, 0], ["Ba", "9b", 0.0075, 0.7162, 0.847], ["Pt", "3a", 0, 0, 0.2556], ["Pt", "3a", 0, 0, 0.7422], ["Au", "3a", 0, 0, 0.4292], ["N", "3a", 0, 0, 0.929]], "relaxed_in": "r²SCAN", "starting_structure": "a calculated one from the Alexandria database"}, "values": {"mean_charges_e": {"Ba": 1.09, "Pt": -1.71, "Au": -1.29, "N": -1.84}, "charges_of_unlike_sites_e": {"Ba1": 1.05, "Ba2": 1.13}, "mean_basin_volumes_Å3": {"Ba": 35.0, "Pt": 44.6, "Au": 46.2, "N": 21.7}}, "ground_state": {"method": "r²SCAN", "program": "our DFT code", "energy_above_hull_meV_per_atom": 78, "magnetic_order": "none"}, "run_times": {"this_property": ["Our DFT code, r²SCAN single point with Bader charges (10 atoms, 320 k-points): 16 s on 16 vCPUs (AMD EPYC)."]}}